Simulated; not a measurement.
{"formula": "Mg2MnTi2S6", "space_group": "C2/m", "property": "magnetic moments under pressure", "method": {"name": "r²SCAN, from cells of slightly less and more volume with the shape and atoms relaxed, at 0 K", "program": "dft", "known_error": "In our tests of r²SCAN on three strongly magnetic metals, the net moment's fall with pressure was within 12% of the measured one in two of them, but three times too small in YFe₂, and in 29 crystals whose d ln m/d ln V was 1 or more, another meta-GGA found no magnetic order in half, and typically differed by a factor of two in the rest."}, "notes": ["The remaining notes are on the crystal's structure and ground state.", "Without a U, r²SCAN can turn an insulating sulfide or selenide with moments into a metal, as r²SCAN did GaV₄S₈ in our tests, though most such metals had no gap in HSE06 either.", "r²SCAN can give a metal moments that are too large, or that the real one lacks, and can choose the wrong order."], "caution": "The crystal's structure or ground state is in some doubt; see the notes after the results.", "values": {"log_moment_slope_with_log_volume": 0.34, "hydrostatic_bulk_modulus_GPa": 72.3}, "structure": {"cell": {"a": 6.144, "b": 10.766, "c": 6.338, "beta": 108.13}, "sites": [["Mg", "4g", 0, 0.1684, 0], ["Mn", "2c", 0, 0, 0.5], ["Ti", "4h", 0, 0.3446, 0.5], ["S", "4i", 0.2551, 0, 0.2542], ["S", "8j", 0.2429, 0.1749, 0.7361]], "relaxed_in": "r²SCAN", "starting_structure": "a calculated one from the Alexandria database"}, "ground_state": {"method": "r²SCAN", "program": "dft", "energy_above_hull_meV_per_atom": 78, "magnetic_order": "antiferromagnetic", "kind_of_order_is_decided_in_this_method": false}, "notes_on_the_results": {"notes": ["With 2% less and more volume (steps of 0.02 in ln V), and the shape and atoms relaxed, in the same magnetic order, the pressure changes by +1.53 and −1.37 GPa, which is a bulk modulus of 72.3 GPa. Each 1% of volume changes a by 0.29%, b by 0.40% and c by 0.32%, and the angles too.", "The integral of the spin density's size, which is 0.61 μB per atom, changes by −0.70% when squeezed and by +0.66% when stretched, so d ln m/d ln V is 0.34.", "The remaining notes are on the crystal's structure and ground state.", "The magnetic order is undecided, since the lowest states are too close to rank with confidence."]}, "run_times": {"this_property": ["r²SCAN relaxation in a fixed cell, 7 runs (22 atoms, 240 k-points, spin-polarised): from 30 s (1 step) to 2.8 min (4 steps) on 16 vCPUs, summing to 11 min."]}}